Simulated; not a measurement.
{"formula": "Bi5Ru2O12", "space_group": "C2/m", "property": "vacancy", "of": {"defect": "Ru vacancy", "charge": 0}, "method": {"name": "r²SCAN supercell, relaxed in a fixed cell", "program": "dft", "known_error": "In 25 pure metals the vacancy's energy was 0.3 eV from the measured one on average and up to 1.1 eV off, and five vacancies other than O's in compounds with a gap were 0.2 to 1.1 eV too low; no alloy or metallic compound was checked, and of magnetic compounds only two oxides, whose O vacancies were 0.3 and 0.9 eV too high."}, "notes": ["Only the neutral defect was calculated, though in a crystal with a gap a charged one may cost less.", "The values leave out spin–orbit coupling.", "The remaining notes are on the crystal's structure and ground state.", "The magnetic orders were compared without spin–orbit coupling, which is strong on Ru, and can change which is lowest.", "r²SCAN can choose the wrong magnetic order, or give one to a crystal that really has none."], "caution": "The crystal's structure or ground state is in some doubt; see the notes after the results.", "values": {"formation_energy_with_its_atom_put_in_its_element_eV": null, "element_as": null, "change_of_net_moment_muB": null}, "structure": {"cell": {"a": 12.797, "b": 5.94, "c": 7.562, "beta": 107.76}, "sites": [["Bi", "2a", 0, 0, 0], ["Bi", "4i", 0.3051, 0, 0.1466], ["Bi", "4i", 0.3063, 0, 0.6701], ["Ru", "4h", 0, 0.2359, 0.5], ["O", "4i", -0.0025, 0, 0.6851], ["O", "4i", 0.4988, 0, 0.6689], ["O", "8j", 0.1542, 0.2509, 0.0813], ["O", "8j", 0.1596, 0.2522, 0.5887]], "relaxed_in": "r²SCAN", "starting_structure": "a calculated one from the Alexandria database"}, "ground_state": {"method": "r²SCAN", "program": "dft", "energy_above_hull_meV_per_atom": 22, "magnetic_order": "antiferromagnetic"}, "notes_on_the_results": {"notes": ["Its energy isn't settled. It changes the moments of atoms over 5.1 Å away by up to 0.7 μB, so the supercell has left the crystal's magnetic state. In a supercell of 114 atoms that repeats every 11.7 Å, the calculation gave 3.78 eV for the vacancy, against hcp Ru (space group P6_3/mmc). The vacancy is set against the supercell relaxed without it, which lies 0.06 eV under the undistorted crystal. The cell's net moment changed by 2.00 μB. A lone vacancy's energy in this crystal may be very different, so nothing here counts as a value. A learned potential (PET-OMat) gave DFT its first guess. Ten further starting structures for DFT had a new bond or two between the vacancy's anions, or one anion moved into the empty site. Those gave no clearly lower form.", "The remaining notes are on the crystal's structure and ground state.", "The ground state's band edges weren't searched for again with spin–orbit coupling, so its gap with that may be too wide.", "Without a U, the gap in r²SCAN of a compound with moments on an open d shell can be several times too narrow."]}, "run_times": {"this_property": ["The learned potential PET-OMat, relaxations of a supercell with a vacancy (113 atoms, 1 defect position): 2.4 min on 16 vCPUs (Intel Xeon).", "r²SCAN relaxation in a fixed cell, 14 runs (8 k-points, spin-polarised): from 6.8 min (113 atoms, 10 steps) to 34 min (113 atoms, 41 steps) on 16 vCPUs (Intel Xeon), summing to 3.5 h.", "r²SCAN single point, 9 runs (spin-polarised): from 87 s (38 atoms, 108 k-points) to 11 min (113 atoms, 36 k-points) on 16 vCPUs (Intel Xeon), summing to 45 min.", "r²SCAN single point (38 atoms, 24 k-points, spin-polarised): 3 s on one H100 GPU.", "Together these used 69 vCPU-hours and 3 s of an H100.", "Its runs, timed or not, include those on the perfect crystal, but not any shared ones behind its element's energy."]}}